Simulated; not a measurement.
{"formula": "CaMg6ZnO8", "space_group": "P4/mmm", "property": "lattice thermal conductivity", "of": {"temperature_K": 300}, "method": {"name": "the phonons' Boltzmann equation with three-phonon, four-phonon and isotope scattering, and wave-like tunnelling between branches, on forces from r²SCAN", "program": "The DFT code, phono3py 4.13 and FourPhonon 1.3, with our own scripts for the force constants", "known_error": "In our test of r²SCAN near 300 K on 44 crystals that are bonded in three dimensions, it lay typically 13% above single crystals' measured values and 50% above polycrystals', and one in ten was off by a factor of 2."}, "notes": ["Ca and Mg are ordered here on sites with like surroundings, over which a real sample may mix them at random. The conductivity is the ordered model's. Scattering by disorder is left out, so the disordered alloy's may be several times lower, above all where it mixes unlike masses.", "The conductivity is a mean over directions, for the perfect lattice as it is at 0 K, whether or not that survives to this temperature.", "The force constants were fitted to the forces in 68 randomly displaced supercells, with Born charges found by perturbation theory with r²SCAN.", "The strongest bonds set the cubic forces' share, which says little of a loosely held atom.", "The carriers' medians are weighted by the heat that each mode carries, and that of the free path needn't be the product of the other two. These medians follow whichever modes still carry the heat, so more scattering can raise them.", "Branches are counted from the lowest at each wavevector.", "The phonons' mesh has 405 wavevectors, and a listed mode's share of the heat is that of all its equivalent wavevectors together. The modes nearest Γ also stand for the longer waves that the mesh misses, so their shares, and those of the lowest frequencies, depend on the mesh.", "Tunnelling between branches is in the conductivity, and is left out of the shares of the heat and of the medians.", "This cell is nearly made up of copies of a smaller one, whose branches it folds together, so tunnelling's share isn't settled. In our test, on structures that a learned potential relaxed and with its forces, practically pure MgO, Si and AlN in cells of 16 to 64 atoms got 11 to 25% less conductivity than in their own cells, and up to 22% of it counted as tunnelling, against under 1%.", "An element's sites are numbered in the order in which the structure lists them.", "Wavevectors q are in the reciprocal axes of the conventional cell.", "The remaining notes are on the crystal's structure and ground state.", "The gap in r²SCAN is typically 20 to 30% too narrow, by our tests."], "structure": {"cell": {"a": 4.339, "c": 8.529}, "sites": [["Ca", "1a", 0, 0, 0], ["Mg", "1c", 0.5, 0.5, 0], ["Mg", "1d", 0.5, 0.5, 0.5], ["Mg", "4i", 0, 0.5, 0.2573], ["Zn", "1b", 0, 0, 0.5], ["O", "2e", 0, 0.5, 0.5], ["O", "2f", 0, 0.5, 0], ["O", "2g", 0, 0, 0.2635], ["O", "2h", 0.5, 0.5, 0.251]], "relaxed_in": "r²SCAN", "starting_structure": "a calculated one from the Alexandria database"}, "values": {"conductivity_W_per_m_K": 12, "conductivity_by_axis_W_per_m_K": {"a": 12, "b": 12, "c": 12}, "isotopically_pure_conductivity_W_per_m_K": 12, "conductivity_in_100_nm_grains_W_per_m_K": 6.4, "conductivity_by_axis_within_one_100_nm_grain_W_per_m_K": {"a": 6.6, "b": 6.6, "c": 6.0}, "frequency_below_which_heat_is_carried_in_100_nm_grains_cm-1": {"50%": 137, "90%": 374}, "percent_of_heat_by_the_lowest_three_branches_in_100_nm_grains": 53, "lattice_thermal_diffusivity_mm2_per_s": 3.6, "isochoric_heat_capacity_MJ_per_m3_K": 3.22, "heat_carriers": {"median_free_path_nm": 70, "median_speed_km_per_s": 5.2, "median_lifetime_ps": 16, "percent_of_heat_capacity_that_carries_half_the_heat": 0.26}, "frequency_below_which_heat_is_carried_cm-1": {"50%": 71, "90%": 301}, "percent_of_heat_by_frequency_cm-1": {"0 to 50": 33, "50 to 100": 26, "100 to 150": 15, "150 to 200": 6, "200 to 250": 6, "250 to 300": 4, "300 to 350": 3, "350 to 400": 3, "over 400": 4}, "percent_of_heat_by_branch": {"1": 22, "2": 43, "3": 11, "4": 2, "5": 2, "6": 1, "7 to 48": 19}, "modes_that_carry_the_most_heat": [{"branch": 2, "at": "q = (1/9, 0, 0)", "equivalent_wavevectors": 4, "frequency_cm-1": 48, "speed_km_per_s": 5.5, "lifetime_ps": 81, "percent_of_heat": 10.9}, {"branch": 1, "at": "q = (1/9, 0, 0)", "equivalent_wavevectors": 4, "frequency_cm-1": 47, "speed_km_per_s": 5.3, "lifetime_ps": 82, "percent_of_heat": 10.3}, {"branch": 2, "at": "q = (1/9, 0, 1/5)", "equivalent_wavevectors": 8, "frequency_cm-1": 64, "speed_km_per_s": 5.3, "lifetime_ps": 40, "percent_of_heat": 8.3}, {"branch": 2, "at": "q = (0, 0, 1/5)", "equivalent_wavevectors": 2, "frequency_cm-1": 44, "speed_km_per_s": 5.5, "lifetime_ps": 100, "percent_of_heat": 6.0}, {"branch": 1, "at": "q = (0, 0, 1/5)", "equivalent_wavevectors": 2, "frequency_cm-1": 44, "speed_km_per_s": 5.5, "lifetime_ps": 100, "percent_of_heat": 6.0}, {"branch": 2, "at": "q = (1/9, 1/9, 0)", "equivalent_wavevectors": 4, "frequency_cm-1": 68, "speed_km_per_s": 5.5, "lifetime_ps": 40, "percent_of_heat": 4.5}, {"branch": 3, "at": "q = (1/9, 0, 1/5)", "equivalent_wavevectors": 8, "frequency_cm-1": 100, "speed_km_per_s": 7.6, "lifetime_ps": 7.3, "percent_of_heat": 3.0}, {"branch": 2, "at": "q = (2/9, 1/9, 0)", "equivalent_wavevectors": 8, "frequency_cm-1": 104, "speed_km_per_s": 4.9, "lifetime_ps": 14, "percent_of_heat": 1.9}], "heat_capacity_weighted_anharmonic_linewidth_percent_of_frequency": 2.1, "cubic_forces_at_classical_thermal_displacements_percent_of_harmonic": 13, "four_phonon_percent_of_heat_carrying_phonons_scattering": 9, "tunnelling_percent_of_conductivity": null}, "ground_state": {"method": "r²SCAN", "program": "dft", "energy_above_hull_meV_per_atom": 88, "magnetic_order": "none"}, "notes_on_the_results": {"notes": ["The conductivity would be 12% higher without four-phonon scattering, and unchanged in the relaxation-time approximation.", "Our own correction for the longest sound waves, which phono3py's mesh samples poorly, gives 20% of the conductivity.", "The grains' walls are taken to scatter every phonon. The conductivity in grains includes 0.80 W/(m K) of tunnelling, which was calculated again with the walls' scattering added to the modes' widths. The values by axis within one grain include tunnelling.", "Tunnelling isn't calculated again for the mean values without four-phonon scattering and with one isotope of each element, but is held at 0.80 W/(m K).", "By the fitted force constants, the lowest optical mode at Γ is 144 cm⁻¹, moving the atoms mostly perpendicular to c, with 71% of its kinetic energy on Zn, 11% on Mg and 11% on Ca; and the lowest mode of the waves that double the cell, at Z, is 96 cm⁻¹, moving the atoms mostly perpendicular to c, with 54% of its kinetic energy on Zn, 26% on Mg (16% on Mg3) and 20% on O. A mode can be low because its atoms are heavy, so these shares needn't show which atom is held most loosely.", "A separate calculation of its harmonic spectrum, by frozen waves, found no imaginary mode at its own wavevectors."]}, "run_times": {"this_property": ["Drawing of randomly displaced supercells: 2 s on 4 vCPUs (Intel Xeon).", "r²SCAN single point, 28 runs: from 9 s (48 atoms, 2×2×2 k-mesh) to 27 s (48 atoms, 12 k-points) on 4 vCPUs, summing to 7.5 min.", "r²SCAN single point, 44 runs: from 7 s (64 atoms, 2×2×2 k-mesh) to 23 s (80 atoms, 6 k-points) on 16 vCPUs, summing to 8.7 min.", "r²SCAN DFPT permittivity and Born charges with their ground state (16 atoms, 64 k-points, further k-points of its own for the field's response): 28 s on 16 vCPUs (Intel Xeon).", "phono3py and FourPhonon, phonon Boltzmann transport with three-phonon scattering and randomly sampled four-phonon processes, after a fit of force constants to given forces (16 atoms, 405 three-phonon q-points): 2.2 min on 16 vCPUs (AMD EPYC).", "Together these used 3.5 vCPU-hours."]}}